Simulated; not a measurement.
{"material": "amorphous Si₉₀Sr₁₀ oxide", "nominal_atomic_percent": {"O": 65.52, "Si": 31.03, "Sr": 3.45}, "how_its_cells_were_made": "The learned potential PET-MAD-S 1.6 cooled 6 melts of about 100 atoms (starting temperature 4200 to 4500 K) at 91 to 99 K/ps, with its pressure corrected to DFT's, to 45% of their starting temperature, and then to 300 K in a few ps. VASP, in r²SCAN+rVV10 without spin, then relaxed each glass's atoms and volume at 0 K. Springs kept the hot anions from pairing. So fast a quench leaves more disorder than a real glass has, and the composition may really crystallise or unmix.", "cell": "Number 2 of 6. One cell's values scatter about the glass's.", "atoms_in_the_cell": {"O": 66, "Si": 31, "Sr": 4}, "structure": {"method": "A learned potential's quench, last relaxed in r²SCAN+rVV10 by our DFT code.", "cubic_cell_side_angstrom": 11.494, "positions_angstrom": {"O": [[0.77, 10.1, 10.75], [7.89, 9.67, 4.97], [10.64, 2.69, 7.38], [2.03, 11.12, 1.35], [3.42, 0.27, 9.63], [5.46, 9.79, 6.16], [5.53, 10.18, 9.67], [2.68, 6.78, 3.38], [11.3, 5.72, 8.37], [10.02, 9.03, 3.56], [10.29, 3.22, 0.64], [4.37, 7.1, 10.21], [6.69, 1.88, 8.43], [4.32, 2.16, 3.06], [10.91, 6.45, 10.87], [1.36, 6.66, 6.43], [3.46, 2.56, 0.52], [7.63, 8.79, 7.4], [0.56, 10.54, 5.61], [6.27, 6.0, 0.24], [3.06, 10.93, 6.61], [1.9, 7.24, 11.17], [1.17, 3.37, 11.26], [3.29, 8.89, 4.92], [0.85, 10.62, 8.19], [4.51, 11.36, 1.7], [2.36, 5.95, 8.83], [10.18, 3.83, 3.71], [6.24, 8.55, 0.08], [7.99, 4.16, 0.74], [7.42, 11.37, 6.91], [2.83, 9.23, 9.14], [6.35, 3.79, 10.23], [10.12, 6.45, 4.22], [0.11, 1.02, 0.24], [3.32, 4.49, 2.43], [1.05, 8.81, 3.46], [8.25, 2.35, 6.3], [7.94, 5.0, 3.88], [3.24, 4.99, 11.15], [8.39, 2.21, 10.5], [6.86, 7.21, 9.42], [1.45, 1.34, 7.06], [0.47, 2.5, 5.06], [11.22, 7.83, 1.43], [1.41, 4.03, 7.11], [8.43, 3.83, 8.44], [9.38, 7.47, 8.89], [5.74, 1.79, 5.97], [1.04, 5.64, 1.54], [1.21, 4.65, 3.92], [0.34, 8.21, 9.02], [4.3, 11.29, 4.33], [3.75, 9.69, 11.39], [7.61, 8.24, 2.7], [6.99, 11.11, 0.39], [8.02, 9.53, 9.94], [9.42, 4.69, 6.13], [8.33, 1.64, 1.54], [6.46, 0.76, 2.94], [0.65, 2.59, 2.36], [8.47, 10.76, 2.61], [3.4, 9.05, 2.32], [3.07, 3.13, 9.33], [5.61, 3.71, 1.43], [11.13, 10.38, 1.63]], "Si": [[3.87, 10.3, 9.88], [2.74, 3.45, 10.8], [8.39, 9.36, 3.45], [4.02, 10.21, 5.52], [1.39, 11.19, 6.76], [1.29, 5.62, 7.6], [10.86, 6.95, 9.3], [9.24, 3.42, 7.08], [7.46, 2.94, 9.39], [6.99, 1.43, 6.86], [7.07, 9.89, 6.34], [4.83, 0.61, 3.07], [2.06, 5.42, 2.8], [2.95, 6.32, 10.27], [11.25, 9.05, 2.53], [7.98, 8.27, 8.89], [5.88, 7.23, 10.72], [0.57, 6.79, 0.49], [4.09, 3.23, 1.82], [6.68, 9.92, 10.8], [0.62, 2.69, 6.67], [1.24, 9.54, 9.29], [0.64, 11.04, 0.55], [9.41, 5.07, 4.53], [6.45, 4.41, 0.24], [0.24, 3.37, 3.74], [2.62, 8.38, 3.55], [3.4, 10.28, 1.3], [8.79, 2.75, 0.47], [7.54, 0.24, 1.79], [0.26, 2.54, 0.77]], "Sr": [[11.23, 8.18, 5.73], [8.77, 6.42, 2.01], [6.75, 3.04, 4.08], [3.88, 1.67, 7.85]]}}, "density": {"method": "The volume that VASP's r²SCAN+rVV10 gave after the learned potential's quench.", "known_error": "It was 4% from the measured density (root mean square) in 45 oxide glasses and dense films.", "g_per_cm3": 2.49}, "thermal_conductivity": {"method": "Calculated by the harmonic theory of Allen and Feldman, in r²SCAN+rVV10 without spin, by our plane-wave PAW DFT code. That relaxed the cell's atoms again at its volume, to 0.003 eV/Å, and found its force constants by perturbation theory, at 500 eV and Γ. They were interpolated to 4×4×4 wavevectors, with the long-ranged forces of the Born charges. A mode's diffusivity sums its couplings to the others by the heat flux, and we gave that sum's delta function a Gaussian's standard deviation of 1.4 meV, which is four spacings of the lower half of the modes. The modes have Bose–Einstein statistics, and the structure is frozen at every temperature. Anharmonicity, the long free paths of sound waves, any electrons' heat and a film's interfaces are left out.", "known_error": "It usually reads low, and it failed its check on films. For about 55 bulk oxide glasses at room temperature, it gave a median 0.8 of the measured value, and 0.65 to 1.1 for eight in ten. About a quarter of those were measured as diffusivities, which we multiplied by our own heat capacities. For 19 oxide and nitride films the median was 0.8 too, but that range was 0.5 to 1.6, and it predicted the changes between one laboratory's films no better than assuming none. In–Zn and In–Ga–Zn oxides read 0.45 to 0.75, and no oxide of Hf or Zr could be checked. Other temperatures are nearly unchecked, and the cold values can be much lower still, as Si₃N₄'s was at 100 K.", "at_300_k_w_per_m_k": 0.843, "along_x_y_and_z_at_300_k_w_per_m_k": [0.827, 0.86, 0.841], "by_temperature_w_per_m_k": {"100 K": 0.432, "150 K": 0.59, "200 K": 0.701, "250 K": 0.781, "300 K": 0.843, "400 K": 0.928, "500 K": 0.982, "600 K": 1.02}}, "dielectric_response": {"method": "Perturbation theory in r²SCAN+rVV10 by our DFT code, on a shifted 2×2×2 mesh, with the ions' part from the harmonic modes at Γ. One soft mode can dominate that part in a cell.", "known_error": "These weren't themselves checked against measurements. In 356 oxide cells both constants were a median 2% above those of a method in VASP, whose static constant erred by about 25% against measured oxides. That one was 1.6 to 1.8 times too high for five of nine films with much La or Zr, and only 0.4 to 0.6 of the four highest measured constants, those of Nb₂O₅, SrTa₂O₆, LaLuO₃ and a bismuth borate.", "electronic_dielectric_constant": 2.25, "static_dielectric_constant": 4.77, "mean_born_charges_e": {"O": -1.65, "Si": 3.2, "Sr": 2.38}}, "run_times": ["r²SCAN+rVV10 relaxation, perturbation theory with a field and Allen–Feldman sums in our DFT code (101 atoms): 422 s on 16 vCPUs (AMD EPYC)."]}